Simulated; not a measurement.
{"formula": "Ti2AgIn3", "space_group": "P4/mmm", "property": "electric field gradients and quadrupole couplings", "method": {"name": "r²SCAN", "program": "dft", "known_error": "In our tests on 74 crystals, none a known magnet or with a U, 83 quadrupole couplings lay typically 10% from the measured ones, but small ones can be far off, and in four salts with nearly degenerate d orbitals Fe's Mössbauer splittings were mostly 1.6 to 3 times too large."}, "notes": ["The gradients are for atoms at rest. Vzz is the tensor's principal value of largest size. A coupling is the size of eQVzz/h, for the isotope's tabulated quadrupole moment Q (Stone, IAEA, INDC(NDS)-0833, 2021). A site's number counts its element's sites in the structure's order.", "Spin–orbit coupling is left out, which can move the gradients at and beside In. In our tests it moved some heavy elements' by next to nothing, and Bi's in Bi₂Se₃ by over half.", "The gradients are those of the magnetic state, whose order, uneven filling of the orbitals or slight distortion can give a site a gradient or an asymmetry that the structure's symmetry forbids. Where it makes a site's atoms differ, the largest is given. An NQR line leaves out the hyperfine field of that order, which would split it."], "caution": "Some of these results are doubtful; see the notes after them.", "structure": {"cell": {"a": 3.024, "c": 12.648}, "sites": [["Ti", "2g", 0, 0, 0.3339], ["Ag", "1a", 0, 0, 0], ["In", "1d", 0.5, 0.5, 0.5], ["In", "2h", 0.5, 0.5, 0.169]], "relaxed_in": "r²SCAN", "starting_structure": "a calculated one from the Alexandria database"}, "values": {"sites": {"Ti": {"Vzz_1e21_V_per_m2": 3.43, "asymmetry": 0.0, "isotope": "49Ti", "quadrupole_coupling_size_MHz": 20.5, "highest_NQR_line_MHz": 4.39}, "Ag": {"Vzz_1e21_V_per_m2": 1.29, "asymmetry": 0.0}, "In1": {"Vzz_1e21_V_per_m2": -12.5, "asymmetry": 0.0, "Vzz_axis": "along c", "isotope": "115In", "quadrupole_coupling_size_MHz": 234, "highest_NQR_line_MHz": 39.0}, "In2": {"Vzz_1e21_V_per_m2": -1.89, "asymmetry": 0.0, "Vzz_axis": "along c", "isotope": "115In", "quadrupole_coupling_size_MHz": 35.4, "highest_NQR_line_MHz": 5.9}}}, "ground_state": {"method": "r²SCAN", "program": "dft", "energy_above_hull_meV_per_atom": 43, "magnetic_order": "antiferromagnetic", "kind_of_order_is_decided_in_this_method": false}, "notes_on_the_results": {"notes": ["By Löwdin's projections, In1's p orbital along the axis of Vzz holds 1.01 electrons, and the two across it 0.77 each on average; In2's p orbital along the axis of Vzz holds 0.93 electrons, and the two across it 0.78 each on average. These counts move charge from anions to cations, so they compare only between sites with like neighbours, and to about 0.03 electron. In our tests such counts followed large changes of a gradient, but not always those of about 10%.", "At Ti and Ag, a coarser mesh of k-points may change the gradient by up to a quarter, or by 0.04 × 10²¹ V/m² where it is small.", "The remaining notes are on the crystal's structure and ground state.", "The magnetic order is undecided, since the lowest states are too close to rank with confidence. Only some starts reach its moments, and DFT often gives such a metal moments that the real one lacks, so this one's may not be real."]}, "run_times": {"this_property": ["r²SCAN single point with electric field gradients, 2 runs (12 atoms, spin-polarised): 20 s (400 k-points) and 37 s (1,125 k-points) on 16 vCPUs (AMD EPYC).", "r²SCAN single point (12 atoms, 392 k-points, spin-polarised): 24 s on 16 vCPUs (AMD EPYC).", "Together these used 22 vCPU-minutes."]}}